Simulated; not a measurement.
{"formula": "FeTiO3", "space_group": "Pnma", "property": "dielectric response", "method": {"name": "r²SCAN+U (U = 2.5 eV on Fe and 1.4 eV on Ti) finite displacements for the vibrations and the Born charges, by forces and Berry phases, and HSE06 perturbation theory for the electronic permittivity, at 0 K, in its magnetic order", "program": "dft", "known_error": "In our tests of this method on magnetic insulators in which HSE06 gave a value, most of them with a U, the electronic permittivity was typically 5% from the measured one (12 crystals, whose mean errors reached 10%), and the static one typically 7% (15, many measured at room temperature, whose mean errors reached 21%)."}, "notes": ["Perturbation theory here doesn't take r²SCAN with spin, so the electronic permittivity is HSE06's, on the same structure.", "The indices and the reflectance, at normal incidence, hold well below the gap and above the vibrations, and the polarisability is by Clausius and Mossotti's relation. A single permittivity is a mean over directions, and the single index and the reflectance follow from the mean electronic permittivity. The principal indices are listed lowest first, and the birefringence is their spread.", "Tensors have x along a and y in the plane of a and b, and a Born tensor is that of the atom at its site's listed position, with a row for each direction of the field. An element's sites are numbered in the structure's order.", "The listed frequencies are harmonic, at Γ and transverse, with each degenerate set given once, and a negative one is imaginary. Stability away from Γ wasn't calculated.", "The remaining notes are on the crystal's structure and ground state.", "In our tests on oxides, the gap in r²SCAN with a U missed measured ones by 0.5 eV on average, and was about as often too wide as too narrow.", "r²SCAN+U can choose the wrong magnetic order, or give one to a crystal that really has none."], "caution": "Some of these results are doubtful; see the notes after them.", "structure": {"cell": {"a": 5.224, "b": 7.477, "c": 5.193}, "sites": [["Fe", "4c", 0.0374, 0.25, 0.5108], ["Ti", "4a", 0, 0, 0], ["O", "4c", 0.4395, 0.25, 0.6056], ["O", "8d", 0.1794, 0.5573, 0.6743]], "relaxed_in": "r²SCAN+U (U = 2.5 eV on Fe and 1.4 eV on Ti)", "starting_structure": "a calculated one from the Open Quantum Materials Database"}, "values": {"static_permittivity": null, "electronic_permittivity": 6.11, "ionic_permittivity": null, "refractive_index": 2.47, "principal_refractive_indices": [2.458, 2.479, 2.48], "birefringence": 0.022, "reflectance_below_the_gap": 0.18, "electronic_polarisability_Å3_per_formula_unit": 7.63, "static_permittivity_tensor": null, "electronic_permittivity_tensor": [[6.15, 0, 0], [0, 6.14, 0], [0, 0, 6.04]], "born_charges_e": [{"site": "Fe", "mean": 2.47, "tensor": [[2.32, 0, 0.3], [0, 2.85, 0], [0.25, 0, 2.23]]}, {"site": "Ti", "mean": 6.66, "tensor": [[6.92, -0.23, -0.48], [-0.38, 6.35, -0.38], [0.85, 0.62, 6.72]]}, {"site": "O1", "mean": -2.94, "tensor": [[-2.06, 0, -0.26], [0, -4.67, 0], [0.02, 0, -2.1]]}, {"site": "O2", "mean": -3.09, "tensor": [[-3.6, 0.2, 1.48], [0.23, -2.26, 0.19], [1.37, 0.09, -3.43]]}], "infrared_active_frequencies_cm-1": [-127, 70, 76, 87, 139, 150, 193, 211, 214, 232, 249, 325, 336, 345, 371, 390, 391, 412, 432, 454, 481, 507, 523, 529, 576], "permittivity_that_each_adds": null, "other_optical_frequencies_cm-1": [57, 87, 89, 143, 162, 172, 175, 179, 201, 204, 270, 276, 281, 285, 292, 326, 347, 369, 392, 439, 456, 463, 478, 490, 492, 507, 520, 524, 538, 697, 719, 758], "highest_polar_longitudinal_frequency_cm-1": 759}, "measured": ["Measured on FeTiO3 (ilmenite, R-3): highest zone-centre phonon 681.7 cm⁻¹ (300 K, Raman spectroscopy).", "Measured on FeTiO3 (ilmenite, R-3): refractive index 2.7 (at 589 nm, in the basal plane)."], "ground_state": {"method": "r²SCAN+U", "program": "dft", "energy_above_hull_meV_per_atom": 63, "magnetic_order": "antiferromagnetic"}, "notes_on_the_results": {"notes": ["The static permittivity is too unsure to count as a result. A vibration at Γ is imaginary, at 127i cm⁻¹, so in r²SCAN+U the crystal would distort, unless zero-point motion or heat holds it. The ions' response holds only at a minimum. Moving the atoms along the vibration at 127i cm⁻¹ would lower the space group to Pna2_1. From the electrons and the real vibrations alone, the static permittivity would be 404 along a, 46.2 along b and 242 along c, with a mean of 231. That leaves out a polar vibration that came out imaginary or at zero, so a real crystal's value may be far higher for a field along that vibration's dipole.", "The lowest optical vibration's kinetic energy is 67% O and 30% Fe, and the highest one's 100% O.", "By site, the lowest vibration's kinetic energy is 59% O2 and 30% Fe.", "Where the gap without exact exchange is narrow or closed, as it is here, HSE06's electronic permittivity can be far off.", "The structure's symmetry forbids piezoelectricity.", "A comparison in PBEsol, with a U of 3.5 eV on Fe, on the crystal relaxed again, gave no result. One of its runs stopped before its end. That relaxation, and any run in PBEsol with phonons or Berry phases, count in this record's times, but not in its values.", "The remaining notes are on the crystal's structure and ground state.", "The crystal lies 63 meV per atom above another structure of this formula, one from the Materials Project in space group P-1."]}, "run_times": {"this_property": ["r²SCAN+U finite-difference Γ-point phonons with their ground state (20 atoms, 72 k-points, spin-polarised): 14 min on 16 vCPUs (Intel Xeon).", "r²SCAN+U single point with Berry-phase polarisation, 18 runs (20 atoms, 144 k-points, spin-polarised): 21 to 77 s each on 16 vCPUs (Intel Xeon), summing to 16 min.", "HSE06 single point (20 atoms, 24 k-points, spin-polarised): 1.8 min on 16 vCPUs (Intel Xeon).", "HSE06 DFPT permittivity and Born charges with their ground state (20 atoms, 24 k-points, further k-points of its own for the field's response, spin-polarised): 15 min on 16 vCPUs (Intel Xeon).", "PBEsol+U single point, 5 runs (20 atoms, spin-polarised): from 13 s (24 k-points, light settings) to 66 s (200 k-points) on 4 vCPUs (AMD EPYC), summing to 2.5 min.", "PBEsol+U search for the lowest filling of the orbitals, 2 runs (20 atoms, 18 k-points, spin-polarised, light settings): 16 to 60 s each on 4 vCPUs (AMD EPYC).", "PBEsol+U relaxation (20 atoms, 54 k-points, spin-polarised, 5 steps): 22 s on 16 vCPUs (AMD EPYC).", "PBEsol+U single point with band energies, 5 runs (20 atoms, 200 k-points, spin-polarised): from 17 s (bands at 7 k-points) to 36 s (bands at 82 k-points) on 16 vCPUs (AMD EPYC), summing to 1.9 min.", "PBEsol+U DFPT Γ-point phonons, permittivity and Born charges with their ground state, unfinished (20 atoms, 120 k-points, spin-polarised): 75 min on 16 vCPUs (Intel Xeon).", "Together these used 33 vCPU-hours."]}}